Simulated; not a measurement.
{"formula": "AgCuAl2Te4", "space_group": "I-4", "property": "point defect", "of": {"defect": "Ag on Cu's site"}, "method": {"name": "r²SCAN+rVV10 supercell at one k-point, searched from several starting structures in PBEsol, corrected for its size, and set against HSE06's band edges", "program": "VASP 6.6.1, with our DFT code for the band edges and the permittivity, and pydefect 0.10.1 for the correction", "known_error": "This sort of defect wasn't checked systematically, but donors' levels deeper than 0.1 eV were 0.4 eV from measured ones on average, and anion vacancies' 0.6 eV; formation energies were 0.5 eV off for Schottky and Frenkel pairs, nearly all in halides, and a like calculation of neutral oxygen vacancies was 0.8 eV off."}, "notes": ["Charges from +2 to −2 were calculated, in a supercell of 48 atoms whose images lie 11.5 Å apart. There, at one mean-value k-point, away from Γ, VASP relaxed 15 defect structures with PBEsol, and then, with r²SCAN+rVV10, the best at each charge that the defect held. A relaxation stops, often at its first step in the second functional, once it is predicted to gain under 4 meV more in the first or 8 meV in the second, and that gain is counted. One that runs out of steps may have up to 50 meV left. The size correction (after Kumagai and Oba) uses a static permittivity of 9.7 to 9.9 by axis.", "An electron that might trap itself beside it wasn't sought. Only the nearest neighbours are listed, so longer bonds may be left out.", "The remaining notes are on the crystal's structure and ground state.", "r²SCAN+rVV10 puts Cu's and Ag's filled d levels too high, so such a compound's gap is typically 0.6 to 1.1 eV too narrow, and can close.", "With spin–orbit coupling a gap in r²SCAN+rVV10 is usually too narrow, so it needn't be nearer the real one than the gap without."], "caution": "Some of these results are doubtful; see the notes after them.", "structure": {"cell": {"a": 6.16, "c": 12.05}, "sites": [["Ag", "2a", 0, 0, 0], ["Cu", "2c", 0, 0.5, 0.25], ["Al", "2b", 0, 0, 0.5], ["Al", "2d", 0, 0.5, 0.75], ["Te", "8g", 0.2372, 0.2445, 0.3692]], "relaxed_in": "r²SCAN+rVV10", "starting_structure": "a calculated one from the Open Quantum Materials Database"}, "values": {"stable_charges": null, "transition_levels": null, "formation_energy_with_fermi_level_at_valence_band_top_eV": null, "formation_energy_with_fermi_level_in_mid_gap_eV": null}, "ground_state": {"method": "r²SCAN+rVV10", "program": "our DFT code", "energy_above_hull_meV_per_atom": 7, "magnetic_order": "none"}, "notes_on_the_results": {"notes": ["The band edges are HSE06's, by our DFT code, 2.1 eV apart. Aligned by the mean electrostatic potential, HSE06's valence-band top lies 0.43 eV below r²SCAN+rVV10's, and its conduction-band bottom 0.10 eV above r²SCAN+rVV10's, whose gap is 1.60 eV with the supercell's settings. These values leave out spin–orbit coupling, which narrows the ground state's gap by 0.14 eV. Unless it is said below, a deep level stays put while those edges move, so its depth changes by that edge's shift.", "The defect's levels aren't settled, since at a charge of −1 the whole cell rearranged. Started from the same rearrangement, the perfect supercell gains nothing that matters in PBEsol, so the rearrangement is the defect's own, and reaches too far for this cell.", "The study goes on without counting those runs of the defect, so none of the numbers below is settled. That leaves no calculated state at a charge of −1, though one there may be stable. It may lie far lower, so any formation energy below may be far too high, and any charge beyond those that were calculated is a guess. The states that are counted give no level in the gap.", "At a charge of 0, it has 4 Te at 2.74 Å, where Cu had 4 Te at 2.58 Å.", "Formation energy, not settled: 0.02 eV with the Fermi level in mid-gap (0.02 eV at the valence-band top and 0.02 eV at the conduction-band bottom), under the conditions of growth that favour the defect most, with chemical potentials, counted from the elements at 0 K, of 0.00 eV for Ag and 0.00 eV for Cu, in equilibrium with solid AgAlTe₂ from the Materials Project. These energies put the crystal 7 meV per atom above its competing phases of other formulas, which is within the functional's error, so it is taken as level with them, which narrows the chemical potentials' range or fixes them.", "At a charge of −1 at least one starting structure didn't settle, or rearranged the whole cell, and is left out. Where Ag has a partly filled d or f shell, its levels are less sure, since r²SCAN misplaces such a shell.", "These further numbers aren't settled. A state at a charge of −1 isn't counted, since the whole cell rearranged. If it is counted, then by r²SCAN+rVV10's own states, at 0, −1 and −2, the uncounted state at a charge of −1 misses being stable by 0.50 eV."]}, "run_times": {"this_property": ["Our DFT code, r²SCAN single point, 2 runs (8 atoms): 10 s (36 k-points) and 19 s (200 k-points) on 4 vCPUs (AMD EPYC).", "Our DFT code, r²SCAN single point with band energies, 3 runs (8 atoms): from 14 s (36 k-points, bands at 18 k-points) to 20 s (36 k-points, bands at 62 k-points) on 4 vCPUs (AMD EPYC), summing to 48 s.", "Our DFT code, HSE06 single point with band energies (8 atoms, 4×4×4 k-mesh, bands at 2 k-points): 80 s on 16 vCPUs (AMD EPYC).", "Our DFT code, r²SCAN DFPT Γ-point phonons, permittivity and Born charges with their ground state (8 atoms, 75 k-points, 6×6×6 k-mesh for the density and further k-points of its own for the field's response): 62 s on 16 vCPUs (AMD EPYC).", "pydefect, finite-size charge corrections, 15 runs: 2 to 3 s each on 4 vCPUs (AMD EPYC), summing to 34 s.", "Its runs, timed or not, include those on the perfect crystal, and any on an element, but not those behind its hull of competing phases."]}}